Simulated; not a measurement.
{"formula": "PrAlO3", "space_group": "R-3c", "property": "the electronic and static permittivities, Born charges and optical vibrations at Γ", "method": {"name": "the dielectric response, starting from the crystal as relaxed in r²SCAN+D3", "program": "our DFT code", "run_in": "r²SCAN+D3", "as_run": ["Our DFT code calculated the response to a field and the vibrations at Γ by perturbation theory in r²SCAN+D3, for the relaxed crystal."], "by_quantity": ["birefringence: r²SCAN+D3, of the electrons alone, at long wavelengths; in size", "refractive index: r²SCAN+D3, of the electrons alone, at long wavelengths"], "in_general": "Perturbation theory gives the electronic permittivity and, except in most magnets, the Born charges. Where it can't take the ground state's functional, another stands in. Harmonic vibrations give the ions' part. Against measurements, r²SCAN's electronic permittivity was typically 5% off (HSE06's 2%), at worst 31% high or 66% low, and the top frequency 3%. Across 120 crystals, r²SCAN's static permittivity was typically 4% off below 20, and 21% above. Our DFT code gives the electrons' response and force constants. A repeat uses VASP. Our own scripts take slopes where runs give only forces or Berry phases, impose symmetry and sum rules, find the modes, and apply Gonze and Lee's formulas.", "caveats": ["Our PAW files hold the 4f electrons of Pr in the core, as those of a trivalent ion, so its 4f moments and levels are left out unless a method treats that shell by name."]}, "notes": ["Our DFT code calculated the response to a field and the vibrations at Γ by perturbation theory in r²SCAN+D3, for the relaxed crystal."], "values": {"electronic_permittivity": 4.3, "static_permittivity": 22.8, "refractive_index": 2.074, "birefringence": 0.02, "lowest_optical_vibration_at_Γ_in_cm⁻¹": 55, "highest_vibration_at_Γ_without_the_longitudinal_shift_in_cm⁻¹": 782, "highest_vibration_at_Γ_with_the_longitudinal_shift_in_cm⁻¹": 782}, "structure": {"cell": {"a": 5.336, "c": 12.957}, "sites": [["Pr", "6a", 0, 0, 0.25], ["Al", "6b", 0, 0, 0], ["O", "18e", 0.4597, 0, 0.25]], "relaxed_in": "r²SCAN+D3", "starting_structure": "a calculated one from the Materials Project"}, "notes_on_the_results": {"notes": ["Electronic permittivity ε∞, with the ions held: 4.33 in the plane of a and b and 4.24 along c, with a mean of 4.30. Well below the gap and above the vibrations, the mean gives a refractive index of 2.074, and the birefringence is 0.020, with the lower index for a field along c.", "Born charges in e, as means over directions: Pr +4.28, Al +2.95, O −2.41.", "Static permittivity, with the ions free and the cell held: 20.6 in the plane of a and b and 27.2 along c, with a mean of 22.8. Of the 18.5 that the ions add to the mean, 7.64 comes from the vibration at 202 cm⁻¹ (kinetic energy 51% O, 33% Pr and 16% Al), 6.31 from that at 166 cm⁻¹ (54% O, 34% Pr and 13% Al) and 2.95 from that at 439 cm⁻¹ (63% Al and 37% O). The polar vibrations' mean frequency, weighted by what each adds and taken over inverse squares, is 205 cm⁻¹.", "Optical vibrations at Γ, without the longitudinal shift, run from 55 to 782 cm⁻¹, and number 27. The lowest one's kinetic energy is 91% O, and the highest one's 100% O. With the field that a long polar wave brings, the polar vibrations reach 753 cm⁻¹ at most, so the highest frequency is still the 782 of one that isn't polar."]}, "run_times": {"this_calculation": ["Our DFT code, r²SCAN+D3 DFPT Γ-point phonons, permittivity and Born charges with their ground state (10 atoms, 108 k-points, 144-point k-mesh for the field's response in a reduced basis): 64 s on 16 vCPUs (AMD EPYC)."]}}